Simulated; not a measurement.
{"formula": "RuSi", "space_group": "Pm-3m", "property": "surface energy and work function", "of": {"face": "(1 1 0)", "termination": "RuSi, with RuSi at 2.06 Å beneath it as cut"}, "method": {"name": "r²SCAN on a slab", "program": "dft", "known_error": "In our r²SCAN tests, work functions were 0.2 eV too low on average and up to 0.7 (37 faces of 16 crystals), and five elements' mean surface energies within 21% of measurement; compounds' are untested."}, "notes": ["The surface stress is rough: in our test on one face of a metal, it went from 0.8 to 1.9 N/m with the mesh and the thickness.", "The cut breaks 33.3 Ru–Si (2.52 Å) and 16.7 Ru–Ru (2.91 Å) bonds per nm², for the two new faces together.", "The slab is bare and stoichiometric. A learned potential (PET-OMat) chose its cut and starting positions, from which r²SCAN relaxed it. A reconstruction may have been missed, and no other thickness was tried.", "The remaining notes are on the crystal's structure and ground state.", "A real form can lie above another if it is made at high pressure or temperature. DFT can also misrank two forms, as r²SCAN puts rutile above anatase, and hcp Co above bcc."], "structure": {"cell": {"a": 2.913}, "sites": [["Ru", "1a", 0, 0, 0], ["Si", "1b", 0.5, 0.5, 0.5]], "relaxed_in": "r²SCAN", "starting_structure": "a calculated one from the Materials Project", "slab": {"atoms": 16, "thickness_A": 16.5, "surface_cell": {"a": 2.91, "b": 4.12, "gamma": 90.0}}}, "values": {"surface_energy_J_per_m2": 1.68, "work_function_eV": 4.97, "tensile_surface_stress_averaged_over_directions_N_per_m": 5.2, "outer_atoms_move_out_from_slab_middle_A": {"Si": 0.04, "Ru": -0.1}}, "ground_state": {"method": "r²SCAN", "program": "dft", "energy_above_hull_meV_per_atom": 10, "magnetic_order": "none"}, "notes_on_the_results": {"notes": ["The remaining notes are on the crystal's structure and ground state.", "The crystal lies 10 meV per atom above another structure of this formula, one from the Materials Project in space group P2_13."]}, "run_times": {"this_property": ["The learned potential PET-OMat, first guess at the structure, which DFT may not use (2 atoms): 9 s on 4 vCPUs (AMD EPYC).", "The learned potential PET-OMat, screening and relaxations of candidate slabs, 3 runs (at most 112 atoms): from 14 s (1 face) to 50 s (7 faces) on 16 vCPUs, summing to 87 s.", "r²SCAN relaxation in a fixed cell (16 atoms, 117 k-points, cell with vacuum, 4 steps): 27 s on 4 vCPUs (Intel Xeon 6975P-C).", "r²SCAN relaxation in a fixed cell, 4 runs (cell with vacuum): from 12 s (20 atoms, 81 k-points, 6 steps) to 43 s (36 atoms, 54 k-points, 6 steps) on 16 vCPUs (AMD EPYC), summing to 99 s.", "r²SCAN single point, 5 runs: from 11 s (4 atoms, 4,508 k-points) to 53 s (16 atoms, 266 k-points, cell with vacuum) on 4 vCPUs, summing to 2.2 min.", "r²SCAN single point, 4 runs (cell with vacuum): from 14 s (20 atoms, 196 k-points) to 63 s (36 atoms, 112 k-points) on 16 vCPUs (AMD EPYC), summing to 2.2 min.", "Together these used 97 vCPU-minutes.", "These runs were for 5 cuts of its faces together."]}}